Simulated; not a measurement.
{"formula": "Ba2CaS3", "space_group": "P-3m1", "property": "band gap under pressure", "method": {"name": "r²SCAN+rVV10, from cells of slightly less and more volume with the shape and atoms relaxed, at 0 K", "program": "dft", "known_error": "In our tests of r²SCAN on nine mostly stiff crystals without moments, the gap's dE/d ln V was on average 1.0 eV from the measured one and its dE/dP 7 meV per GPa, though a soft crystal's error per GPa can be many times that."}, "notes": ["The remaining notes are on the crystal's structure and ground state.", "The gap in r²SCAN+rVV10 is typically 20 to 30% too narrow, by our tests."], "structure": {"cell": {"a": 4.341, "c": 10.723}, "sites": [["Ba", "2d", "1/3", "2/3", 0.3216], ["Ca", "1a", 0, 0, 0], ["S", "1b", 0, 0, 0.5], ["S", "2d", "1/3", "2/3", 0.8567]], "relaxed_in": "r²SCAN+rVV10", "starting_structure": "a calculated one from the Open Quantum Materials Database"}, "values": {"gap_slope_with_pressure_meV_per_GPa": -38.9, "gap_slope_with_log_volume_eV": 1.97, "least_direct_gap_slope_with_log_volume_eV": 2.12, "hydrostatic_bulk_modulus_GPa": 50.7}, "ground_state": {"method": "r²SCAN+rVV10", "program": "dft", "energy_above_hull_meV_per_atom": 46, "band_gap_eV": 2.41, "magnetic_order": "none"}, "notes_on_the_results": {"notes": ["With 2% less and more volume (steps of 0.02 in ln V), and the shape and atoms relaxed, the pressure changes by +1.06 and −0.97 GPa, which is a bulk modulus of 50.7 GPa. Each 1% of volume changes a by 0.36% and c by 0.29%.", "The r²SCAN+rVV10 gap changes by −41 meV when squeezed and by +38 meV when stretched, so dE/d ln V is 1.97 eV and dE/dP is −38.9 meV per GPa.", "The least direct gap changes by −44 meV when squeezed and by +41 meV when stretched, so its dE/d ln V is 2.12 eV and its dE/dP is −41.9 meV per GPa."]}, "run_times": {"this_property": ["r²SCAN+rVV10 relaxation in a fixed cell, 5 runs (6 atoms, 243 k-points): from 5 s (1 step) to 7 s (3 steps) on 16 vCPUs (AMD EPYC), summing to 28 s.", "r²SCAN+rVV10 single point with band energies, 3 runs (6 atoms, 81 k-points, bands at 34 k-points): 6 to 9 s each on 4 vCPUs (AMD EPYC), summing to 22 s.", "Together these used 8.9 vCPU-minutes."]}}